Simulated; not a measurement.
{"formula": "UAu2", "space_group": "P6/mmm", "property": "Mössbauer parameters", "of": {"nucleus": "197Au"}, "method": {"name": "r²SCAN", "program": "dft", "known_error": "Those of linear gold(I) were 11 to 38% too small, and those of square-planar gold(III) up to 1.9 mm/s off, most of all where the measured one is near zero. These runs use the DFT code's usual PAW data, as the ground state did."}, "notes": ["The hyperfine field rests on the calculated magnetic order, leaves out its orbital and dipolar parts, which can be as large, and isn't given as a value. It has hardly been tested at this nucleus, and may be several times off.", "Spin–orbit coupling is left out, which can move the gradients at and beside U and Au. In our tests it moved some heavy elements' by next to nothing, and Bi's in Bi₂Se₃ by over half.", "The gradients are those of the magnetic state, whose order, uneven filling of the orbitals or slight distortion can give a site a gradient or an asymmetry that the structure's symmetry forbids.", "The line was fitted to shifts from −1.47 to +2.45 mm/s, so one outside that range may be further off.", "The remaining notes are on the crystal's structure and ground state.", "A measured crystal that otherwise matches it is reported with a distortion to a lower symmetry, which the calculated one lacks.", "A partly filled 5f shell has several states in r²SCAN, and a calculation can end in one that is up to 0.1 eV per atom above the lowest, with another gap and another ranking of the magnetic orders. In our tests, r²SCAN's volumes for metals with moments on uranium ran from 4% too small to 7% too large.", "DFT can miss strong correlation in the 5f bands of uranium, so the real states at the Fermi level may be quite different.", "r²SCAN can give a metal moments that are too large, or that the real one lacks, and can choose the wrong order."], "caution": "The crystal's structure or ground state is in some doubt; see the notes after the results.", "structure": {"cell": {"a": 4.795, "c": 3.152}, "sites": [["U", "1a", 0, 0, 0], ["Au", "2d", "1/3", "2/3", 0.5]], "relaxed_in": "r²SCAN", "starting_structure": "a measured one from the Crystallography Open Database"}, "values": {"sites": {"Au": {"isomer_shift_mm_per_s": null, "quadrupole_splitting_mm_per_s": 3.72, "Vzz_1e21_V_per_m2": 35.0, "asymmetry": 0.06, "Vzz_axis": "along c", "contact_hyperfine_field_T": null}}}, "ground_state": {"method": "r²SCAN", "program": "dft", "energy_above_hull_meV_per_atom": 0, "magnetic_order": "antiferromagnetic"}, "notes_on_the_results": {"notes": ["The parameters are for atoms at rest. Velocities are for the γ ray of 77.3 keV. The splitting has the sign of eQVzz, for the ground level's tabulated quadrupole moment Q of +547 mb (Stone, IAEA, INDC(NDS)-0833, 2021).", "At Au the isomer shift comes out as +4.57 mm/s.", "At Au the calculation gives a contact hyperfine field of size 9.1 T.", "By Löwdin's projections in the DFT code, Au's d orbitals hold 9.55 electrons, and dxy + dx²−y² − (dxz + dyz)/2 − dz² is −0.06, with z along the axis of Vzz. These counts move charge from anions to cations, so they compare only between sites with like neighbours, and to about 0.03 electron. A positive imbalance makes Vzz more positive, but uneven p orbitals, which aren't counted, often outweigh it.", "The isomer shift is against a source in Pt, from the density at the nucleus by a straight line that is fitted to the measured shifts of 12 sites. It misses those by nearly a fifth of their range, so the shift isn't given as a value.", "The remaining notes are on the crystal's structure and ground state.", "The crystal's relaxation began in space group P-3m1 with 3 atoms in the primitive cell, and ended within 0.03 Å of the higher symmetry of space group P6/mmm.", "The ground state's moments on uranium are the spins alone, without the orbital moments that spin–orbit coupling brings. The real moments on uranium, and their order, may be quite different, and in many such metals they vanish.", "In its magnetic order, a distortion strains the crystal by up to 0.3%, which is averaged out in the structure that is given."]}, "run_times": {"this_property": ["r²SCAN single point with electric field gradients (6 atoms, 3,024 k-points, spin-polarised): 52 s on 16 vCPUs (Intel Xeon).", "r²SCAN single point with electric field gradients on a coarser k-mesh as a check (6 atoms, 1,500 k-points, spin-polarised): 1.7 min on 4 vCPUs (Intel Xeon).", "r²SCAN single point (6 atoms, 640 k-points, spin-polarised): 1.7 min on 4 vCPUs (AMD EPYC).", "Together these used 27 vCPU-minutes."]}}